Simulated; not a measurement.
{"formula": "CaRuIrGe2", "space_group": "I-4m2", "property": "relaxed structure and formation energy", "method": {"name": "r²SCAN", "program": "dft", "known_error": "On alloys and other crystals with few anions or none in our tests, it missed measured formation enthalpies by 0.05 eV per atom and volumes by 1.5% on average. Its competing phases and elements may have used one too. Put on one zero, their energies agreed within 0.13 meV per atom in nine of ten, but about one magnetic run in fifty ended in another state."}, "notes": ["A learned potential took the relaxation's first steps, and DFT finished it. No distortion of lower symmetry was looked for, except any that an order of spins or orbitals brings, so the crystal may be unstable against one.", "The values with spin–orbit coupling rest on a further run, with no atom moved. All the others leave it out.", "The hull is built from a list of measured and predicted phases of these elements, in the same method. Most of those were relaxed by a learned potential and then loosely by DFT, which in a few left the potential's cell as it was.", "In our tests the cohesive energies of 22 transition metals missed by 0.4 eV per atom on average, and a compound carries its elements' errors in proportion.", "The states at the Fermi level are averaged over about 0.1 eV.", "The formation energy is relative to fcc Ca, hcp Ru, fcc Ir and diamond Ge.", "Our list of phases has no other structure of this formula, so none was compared."], "values": {"formation_energy_eV_per_atom": -0.672, "energy_above_hull_meV_per_atom": 0, "cohesive_energy_eV_per_atom": 5.32, "band_gap_eV": 0.0, "states_at_fermi_level_per_eV_per_atom": 0.48, "unenhanced_sommerfeld_coefficient_mJ_per_K2_per_mol_of_atoms": 1.12, "density_g_per_cm3": 8.83, "volume_Å3_per_atom": 17.99, "magnetic_order": "none", "formation_energy_with_spin_orbit_eV_per_atom": -0.662, "band_gap_with_spin_orbit_eV": 0.0, "states_at_fermi_level_with_spin_orbit_per_eV_per_atom": 0.49, "dimensions_of_bonding": 3, "is_polar": false, "nearest_neighbours_Å": {"Ir–Ge": 2.43, "Ru–Ge": 2.43, "Ca–Ge": 3.26}, "neighbours": {"Ca": "8 Ge at 3.26 Å, 4 Ru at 3.29 Å and 4 Ir at 3.29 Å [2 more Ge at 3.74 Å]", "Ru": "4 Ge at 2.43 Å, 4 Ir at 2.98 Å and 4 Ca at 3.29 Å", "Ir": "4 Ge at 2.43 Å, 4 Ru at 2.98 Å and 4 Ca at 3.29 Å", "Ge": "2 Ru at 2.43 Å, 2 Ir at 2.43 Å, 1 Ge at 2.63 Å and 4 Ca at 3.26 Å [1 more Ca at 3.74 Å]"}, "lowest_mixture_of_other_formulas": [{"formula": "CaIr2Ge2", "space_group": "I4/mmm", "share_of_atoms": 0.5, "formation_energy_eV_per_atom": -0.736, "structure_is_from": "the Materials Project"}, {"formula": "CaRu2Ge2", "space_group": "I4/mmm", "share_of_atoms": 0.5, "formation_energy_eV_per_atom": -0.56, "structure_is_from": "the Materials Project"}], "energy_above_that_mixture_meV_per_atom": -24}, "structure": {"cell": {"a": 4.218, "c": 10.112}, "sites": [["Ca", "2a", 0, 0, 0], ["Ru", "2c", 0, 0.5, 0.25], ["Ir", "2d", 0, 0.5, 0.75], ["Ge", "4e", 0, 0, 0.37]], "relaxed_in": "r²SCAN", "before_relaxation": {"source": "a calculated one from the Open Quantum Materials Database", "space_group": "I-4m2", "cell": {"a": 4.243, "c": 10.187}, "sites": [["Ca", "2a", 0, 0, 0], ["Ru", "2c", 0, 0.5, 0.25], ["Ir", "2d", 0, 0.5, 0.75], ["Ge", "4e", 0, 0, 0.3712]]}}, "notes_on_the_results": {"notes": ["The relaxed crystal is itself among the listed phases, one from Alexandria.", "No lower state came from starting with parallel or opposed spins."]}, "run_times": {"relaxation_and_ground_state": ["The learned potential PET-MAD, first guess at the structure, which DFT may not use (5 atoms): 16 s on 4 vCPUs (AMD EPYC).", "r²SCAN single point, 11 runs: from 8 s (5 atoms, 432 k-points, light settings) to 42 s (10 atoms, 216 k-points, spin-polarised, light settings) on 4 vCPUs (AMD EPYC), summing to 2.9 min.", "r²SCAN single point (10 atoms, 256 k-points, spin-polarised, light settings): 17 s on 16 vCPUs (AMD EPYC).", "r²SCAN relaxation (5 atoms, 400 k-points, 5 steps): 16 s on 4 vCPUs (AMD EPYC).", "r²SCAN single point with band energies (5 atoms, 512 k-points, bands at 210 k-points): 31 s on 4 vCPUs (AMD EPYC).", "r²SCAN single point with density of states (5 atoms, 243 k-points, 1,944-point k-mesh for the density of states): 18 s on 4 vCPUs (AMD EPYC).", "r²SCAN+SOC single point with density of states (5 atoms, 243 k-points, 1,944-point k-mesh for the density of states): 19 s on 16 vCPUs (AMD EPYC).", "Together these used 26 vCPU-minutes."]}}